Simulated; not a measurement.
{"formula": "Dy", "space_group": "P6_3/mmc", "property": "relaxed structure and ground state", "method": {"name": "PBE0", "program": "our DFT code", "in_general": "The crystal is relaxed with density functional theory in our DFT code, a plane-wave PAW code, using PBE0, a hybrid functional with a quarter of exact exchange, with spin. DFT starts from a learned potential's guess (PET-MAD or PET-OMat) where that lies near the starting structure, and from the starting structure too where the guess goes far. A few collinear magnetic orders are tried wherever a moment survives, and the relaxation keeps the starting symmetry unless such an order lowers it. All this is at 0 K, for perfectly ordered crystals, without zero-point energy, spin–orbit coupling, a Hubbard U or long-range dispersion forces. Here r²SCAN relaxes each crystal first and searches its magnetic orders. PBE0 then relaxes it again on a coarser k-mesh, and its energy is corrected to the usual mesh by the change that r²SCAN shows between the two. In HSE06, where we tested it, that leaves an error of about 2 meV per atom in an insulator, and up to 20 in a metal. Where both functionals give a crystal no moments and a gap of over 0.15 eV, and r²SCAN shows that the coarser mesh displaces its structure, that is corrected in the same way.", "caveats": ["Holding 4f in the core can leave false steps in formation energy against La and Lu, which keep it in the valence. We haven't measured them in PBE0. A frozen 4f shell overstates the lanthanides' contraction. In our r²SCAN tests against measured cells, insulators' volumes were typically 2% too large with Pr or Nd and 1 to 2% too small with Dy to Tm, against 0.5% too large with Y, La or Lu.", "Our PAW files hold the 4f electrons of Dy in the core, as those of a trivalent ion, so its 4f moments and levels are left out unless a method treats that shell by name."]}, "notes": ["Dy is calculated as trivalent, with its 4f electrons held in the core, so their moment and levels are left out. Its PAW file is pslibrary's, regenerated by Quantum ESPRESSO 7.5's atomic code with an added f projector that was set by agreement with VASP.", "Holding 4f in the core can leave false steps in formation energy against La and Lu, which keep it in the valence. We haven't measured them in PBE0. A frozen 4f shell overstates the lanthanides' contraction. In our r²SCAN tests against measured cells, insulators' volumes were typically 2% too large with Pr or Nd and 1 to 2% too small with Dy to Tm, against 0.5% too large with Y, La or Lu.", "PBE0 began from r²SCAN's result, and ran on a coarser k-mesh. Its energy is corrected to the usual mesh by the change that r²SCAN shows between the two, which in a metal leaves it uncertain by 5 to 20 meV per atom."], "caution": "Some of these results are doubtful; see the notes after them.", "values": {"volume_Å3_per_atom": 33.11, "density_g_per_cm3": 8.15, "formation_energy_eV_per_atom": 0.0, "band_gap_eV": 0.0, "magnetic_order_without_4f_moments": "ferromagnetic", "net_spin_moment_without_4f_moments_μB_per_formula_unit": 0.69, "largest_atomic_spin_moment_without_4f_moments_μB": 0.4}, "structure": {"cell": {"a": 3.62, "c": 5.834}, "sites": [["Dy", "2c", "1/3", "2/3", 0.25]], "relaxed_in": "PBE0", "starting_structure": "a measured one from the Crystallography Open Database", "before_relaxation": {"space_group": "P6_3/mmc", "cell": {"a": 3.59, "c": 5.647}, "sites": [["Dy", "2c", "1/3", "2/3", 0.25]]}}, "measured": ["Measured at an unlisted temperature: a = 3.590 Å and c = 5.647 Å (Spedding et al., Acta Crystallographica, 1956; COD 9010993). The relaxed volume is 5.0% larger."], "notes_on_the_results": {"notes": ["Relaxed Dy: space group P6_3/mmc, 2 atoms in the primitive cell, 33.11 Å³ per atom, 8.15 g/cm³", "Neighbours: Dy has 12 Dy (6 at 3.59 and 6 at 3.62 Å) [anticuboctahedron].", "Formation energy: 0.000 eV per atom, from hcp Dy (space group P6_3/mmc, with weak ferromagnetic 5d moments in PBE0).", "Magnetism: undecided, since its best parallel and opposed orders are too close to rank. The results here are for the one that is ferromagnetic, with a net moment of 0.69 μB per formula unit (μ₀M = 0.243 T). The moments within atomic spheres, whose radii are about 0.4 of each atom's shortest bond and so grow with it, are Dy 0.40 μB. Dy's 4f moment is left out, since its 4f electrons are held in the core. r²SCAN searched the magnetic orders from seven collinear starts, and its best with opposed spins was then relaxed in PBE0 too. In PBE0 that lies 17.4 meV per Dy above parallel spins, give or take 20 on these k-meshes, which is too little to rank them. In r²SCAN itself, the best order with opposed spins lies 1.2 meV per Dy above parallel spins.", "The d or f electrons can settle in several states. Started with a U on them, they end 58 meV per atom lower than from the usual start, which can lose such weak moments, before PBE0 moves any atom, and that state is given. The U itself isn't in the result. In a magnetic alloy or element, PBE0 has several states of the d orbitals, and one of lower symmetry may lie below this one. In our tests in HSE06 one did in four of eight such metals, by 0.04 to 0.21 eV per atom. Opposed spins can themselves lower the symmetry and reach such a state, so the difference between the two orders may be off by as much.", "r²SCAN had relaxed the crystal to 32.26 Å³ per atom.", "Band gap (PBE0): none, so it is a metal."], "on_the_method": {"caveats": ["The U itself isn't in the result. In a magnetic alloy or element, PBE0 has several states of the d orbitals, and one of lower symmetry may lie below this one. In our tests in HSE06 one did in four of eight such metals, by 0.04 to 0.21 eV per atom. Opposed spins can themselves lower the symmetry and reach such a state, so the difference between the two orders may be off by as much."]}}, "run_times": {"this_calculation": ["Our DFT code, r²SCAN single point (2 atoms, 196 k-points, spin-polarised): 14 s on 4 vCPUs (AMD EPYC).", "Our DFT code, r²SCAN single point, 17 runs: from 1 s (2 atoms, 1,152 k-points, light settings) to 3.9 min (4 atoms, 576 k-points, spin-polarised, light settings) on 16 vCPUs (Intel Xeon), summing to 13 min.", "Our DFT code, r²SCAN relaxation, 7 runs (spin-polarised): from 27 s (2 atoms, 4,332 k-points, 3 steps) to 77 s (4 atoms, 2,166 k-points, 6 steps) on 16 vCPUs (Intel Xeon), summing to 5.5 min.", "Our DFT code, PBE0 single point, 5 runs (spin-polarised): from 7.2 min (2 atoms, 968 k-points) to 36 min (4 atoms, 484 k-points) on 16 vCPUs (Intel Xeon), summing to 72 min.", "Our DFT code, PBE0 relaxation, 2 runs (spin-polarised, 4 steps): 13 min (2 atoms, 968 k-points) and 26 min (4 atoms, 484 k-points) on 16 vCPUs (Intel Xeon).", "Together these used 34 vCPU-hours."]}}